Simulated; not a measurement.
{"formula": "SbO2(OH)", "space_group": "Fdd2", "property": "electric field gradients and quadrupole couplings", "method": {"name": "r²SCAN", "program": "dft", "known_error": "In our tests on 74 crystals, 83 quadrupole couplings of various elements lay typically 10% from the measured ones, and within 25% four times in five, though small ones can be far off."}, "notes": ["The gradients are for atoms at rest. Vzz is the tensor's principal value of largest size. A coupling is the size of eQVzz/h, for the isotope's tabulated quadrupole moment Q (Stone, IAEA, INDC(NDS)-0833, 2021). A site's number counts its element's sites in the structure's order.", "Spin–orbit coupling is left out, which can move the gradients at and beside Sb. In our tests it moved some heavy elements' by next to nothing, and Bi's in Bi₂Se₃ by over half.", "Our tests had no ²H. Where water or a CH₃, NH₃ or NH₄ group turns, a measured coupling is an average, and can be far smaller.", "The remaining notes are on the crystal's structure and ground state.", "The gap in r²SCAN is typically 20 to 30% too narrow, by our tests."], "structure": {"cell": {"a": 9.899, "b": 10.651, "c": 10.633}, "sites": [["Sb", "16b", 0.1246, 0.1249, 0], ["O", "8a", 0, 0, 0.0589], ["O", "8a", 0, 0, 0.6858], ["O", "16b", 0.0048, 0.3133, 0.3781], ["O", "16b", 0.0361, 0.2549, 0.1206], ["H", "16b", 0.0326, 0.1996, 0.5741]], "relaxed_in": "r²SCAN", "starting_structure": "a calculated one from the Materials Project"}, "values": {"sites": {"Sb": {"Vzz_1e21_V_per_m2": 21.8, "asymmetry": 0.17, "Vzz_axis": "towards a neighbouring O", "isotope": "121Sb", "quadrupole_coupling_size_MHz": 286, "highest_NQR_line_MHz": 85.3}, "O1": {"Vzz_1e21_V_per_m2": 14.2, "asymmetry": 0.41, "isotope": "17O", "quadrupole_coupling_size_MHz": 8.79, "highest_NQR_line_MHz": 2.56}, "O2": {"Vzz_1e21_V_per_m2": 13.4, "asymmetry": 0.46, "isotope": "17O", "quadrupole_coupling_size_MHz": 8.3, "highest_NQR_line_MHz": 2.4}, "O3": {"Vzz_1e21_V_per_m2": 13.8, "asymmetry": 0.45, "isotope": "17O", "quadrupole_coupling_size_MHz": 8.53, "highest_NQR_line_MHz": 2.47}, "O4": {"Vzz_1e21_V_per_m2": -13.7, "asymmetry": 0.53, "isotope": "17O", "quadrupole_coupling_size_MHz": 8.45, "highest_NQR_line_MHz": 2.42}, "H": {"Vzz_1e21_V_per_m2": 4.03, "asymmetry": 0.1, "isotope": "2H", "quadrupole_coupling_size_MHz": 0.279, "highest_NQR_line_MHz": 0.216}}}, "ground_state": {"method": "r²SCAN", "program": "dft", "energy_above_hull_meV_per_atom": 25, "magnetic_order": "none"}, "notes_on_the_results": {"notes": ["By Löwdin's projections, Sb's p orbital along the axis of Vzz holds 0.57 electrons, and the two across it 0.57 each on average. These counts move charge from anions to cations, so they compare only between sites with like neighbours, and to about 0.03 electron. In our tests an imbalance of under 0.2 electron followed the gradient poorly.", "The remaining notes are on the crystal's structure and ground state.", "An estimate puts this formula's other structure higher. It rests on a stored DFT result in the DFT code's r²SCAN+D4, shifted by a fit to the scale of the DFT code's r²SCAN. Only the shift depends on a structure that a learned potential relaxed."]}, "run_times": {"this_property": ["r²SCAN single point with electric field gradients (20 atoms, 5×5×5 k-mesh): 36 s on 4 vCPUs (Intel Xeon).", "r²SCAN single point (20 atoms, 5×5×5 k-mesh): 39 s on 4 vCPUs (Intel Xeon).", "Together these used 5.0 vCPU-minutes."]}}